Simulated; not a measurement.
{"property": "core-level binding energies and their shifts (XPS)", "surface": "α-cristobalite SiO₂(101) with 4.9 single silanols per nm²", "species": "butanal (butanal), adsorbed whole. No atom of it is within bonding distance of the surface. It accepts 2 hydrogen bonds.", "structure_from": "r²SCAN+rVV10 in our DFT code relaxed it, after a search with a learned potential. It's the lowest structure found in which the adsorbate stays whole, but the search also met a lower product of a reaction. In that functional it lies at -0.87 eV from the clean slab and the free adsorbate.", "series": ["Core levels after adsorption of aldehydes and ketones on α-cristobalite SiO₂(101) with 4.9 single silanols per nm², changing the groups on the carbonyl", "Core levels after adsorption of butanal on hydroxylated crystalline oxides, changing the oxide", "Core levels after adsorption of butanal on the metals, nitrides and oxides that meet in selective deposition, changing the surface"], "slab": "The slab was cut from the bulk crystal, with two sheets of tetrahedra. Its lowest layers are held at the bulk's places, and their cut bonds are capped with H. Its top was annealed with the learned potential PET-MAD-S 1.6, and r²SCAN+rVV10 then chose among several forms. Here its cell has 65 O, 32 Si, 24 H and 4 C in all, on 1.63 nm², which makes 0.61 of the added species per nm².", "definition": "A binding energy is the energy that takes one electron out of that atom's core shell, with the other electrons relaxed and the nuclei held, as in the main line of an X-ray photoelectron spectrum (XPS). It counts from the clean face's vacuum level, with the substrate's own lines held where they are on the clean face, as spectra are aligned in practice. A measured spectrum counts from the sample's Fermi level, and so lies several eV lower, so it's the distances between the lines here, the substrate's included, that compare with one. A shift is this line less the other, so that a positive one is a higher binding energy. Its initial-state part is the change in the depth of the shell's Kohn–Sham level without a hole, and its final-state part is the rest, which is negative where the hole is better screened. Satellites, multiplets and vibrations are left out.", "method": "Plane-wave PAW DFT in VASP 6.6.1, in r²SCAN, HSE06 and PBEsol, all on that one structure, with a cutoff of 450 eV, real-space projectors, Gaussian smearing of 0.05 eV, the Γ point, and the Coulomb kernel cut off across the vacuum. The PAW files are O, Si_GW, H and C. Each energy is the difference of two self-consistent total energies, with and without the hole (ΔSCF). The hole is spherical and has no spin, and the rest of the core is frozen. The runs have no spin. The electron leaves the slab. Our own classical correction turns the thin slab, with a hole in every cell, into a thick solid with one hole. It treats the hole as a charge in a layered dielectric (after Komsa and Pasquarello, Phys. Rev. Lett. 110, 095505, 2013), whose permittivity is the slab's own answer to a field in r²SCAN. With a hole the bands' fillings are held, with few or no empty bands, so VASP's warnings of too few bands and of their order are expected. The energy is minimised until a step gains under 3 meV, or for at most 16 steps (twice, if those still gain over 30), in PBEsol from the ground state's orbitals, and then in each other functional from the last one's. That aims at the state which grows out of the ground state, though where the hole pulls an empty level down, electrons can drift into it. Charges are Bader's, from critic2, and count the hole's own. They're only a rough guide to a shift, since a hole makes its atom's basin swell, and the border between two atoms of one element moves easily. So a species' gain of Bader electrons overstates what the hole draws from the slab, most of all where its atom is bonded to the surface. A bond here is a distance within about 0.4 Å of the sum of two covalent radii.", "scale": "The calculation gives only differences, so each functional is made to match one measured line of each element, which no shift depends on: O 1s at 539.9 eV in H2O gas (as given by Ozaki et al., 2016); C 1s at 290.84 eV in CH4 gas (as given by Wang and Chong, 2025); Si 2p3/2 at 107.1 eV in SiH4 gas (our estimate from the 107.3 eV that Ozaki et al., 2016 give for Si 2p, which we take for the doublet's centre).", "known_errors": "Our lab check was on OH, water and small molecules on oxides, half of them on TiO₂. r²SCAN missed 14 measured shifts between two lines of one element in one sample by 0.30 eV on average, or 11% of their mean size (HSE06 by 0.31 eV and PBEsol by 0.29 eV), and by 1.1 at most, and had the right sign in 14 of the 14 of 0.2 eV or more. It missed 4 distances between lines of unlike elements by 0.34 eV on average, or 0.16% (HSE06 by 0.26 eV and PBEsol by 0.53 eV), and by 0.5 at most. That met our own marks. It had no case like this one, with such a species on this sort of substrate, so these values' errors may be larger. On the molecules by which we chose the PAW files, r²SCAN's shifts differed on average from those of all-electron PySCF, whose whole core relaxes, by 0.03 eV for O (2%; 8 molecules; 0.05 eV in the final-state part alone), 0.05 eV for C (1%; 10 molecules; 0.03 eV in the final-state part alone) and 0.18 eV for Si (7%; 6 molecules; 0.11 eV in the final-state part alone). In tests on a few insulators and semiconductors, a line moved by 0.03 eV on average and 0.16 at most with the holes twice as far apart, at the same coverage (21 holes, in PBEsol); by 0.03 eV on average and 0.10 at most with a thicker slab (9 holes, in PBEsol); by 0.01 eV on average and 0.08 at most with a finer k-mesh (15 holes, in PBEsol); by 0.03 eV on average and 0.13 at most with a cutoff of 600 eV and exact projectors (9 holes, in r²SCAN). Between our thin slabs of one compound, the distance of the substrate's own lines from each other varies by up to about 0.4 eV (0.7 in SrTiO₃). No shift of a surface species from a free molecule was checked against measurements, and such a one also has the error of the face's vacuum level. The lines are for this coverage, and include the field of the species in the other cells. In three PBEsol tests outside metals, a quarter of the coverage moved a line by 0.14 to 0.37 eV, or 14 to 27% of the species' change to the vacuum level. A line also depends on its structure: bonds 0.02 Å shorter moved one molecule's Hf 4f by 0.22 eV.", "substrate": {"about": "Its own lines are of a hole on one atom near the clean slab's middle, which is only 4 Å under its outermost atoms, moved by their initial-state shifts to the mean of that element's atoms there.", "binding_energy_eV": {"Si 2p3/2": {"r²SCAN": 108.64, "HSE06": 108.69, "PBEsol": 108.4}, "O 1s": {"r²SCAN": 537.97, "HSE06": 537.95, "PBEsol": 537.94}}, "electronic_permittivity_in_the_slab's_middle_in_r²SCAN": 2.2, "change_of_the_vacuum_level_from_the_clean_face's_in_r²SCAN_eV": -0.46}, "lines": [{"line": "O 1s", "atom": "O1", "which_is": "O in butanal (which has no bond to the surface), bonded to C", "atoms_like_it_with_itself": 1, "bond_lengths_ang": {"C": [1.22]}, "hydrogen_bonds": ["accepted from O, 1.72 Å from the H", "accepted from O, 1.92 Å from the H"], "height_over_the_clean_face's_outermost_heavy_atom_ang": 1.2, "binding_energy_eV": {"r²SCAN": 538.74, "HSE06": 538.73, "PBEsol": 538.79}, "shifts": [{"from": "the substrate's own line", "eV": {"r²SCAN": 0.76, "HSE06": 0.78, "PBEsol": 0.85}, "initial-state_part_in_r²SCAN_eV": 0.79, "final-state_part_in_r²SCAN_eV": -0.03}, {"from": "free butanal's O bonded to C", "eV": {"r²SCAN": 0.54, "HSE06": 0.53, "PBEsol": 0.5}, "initial-state_part_in_r²SCAN_eV": 1.51, "final-state_part_in_r²SCAN_eV": -0.97}], "in_r²SCAN": {"bader_charge_without_and_with_the_hole_e": [-1.19, -0.68], "species'_gain_of_bader_electrons_with_the_hole": 0.11, "correction_for_the_hole's_images_already_included_eV": 2.2}}, {"line": "C 1s", "atom": "C2", "which_is": "C in butanal (which has no bond to the surface), bonded to H, O and C", "atoms_like_it_with_itself": 1, "bond_lengths_ang": {"H": [1.1], "O": [1.22], "C": [1.49]}, "height_over_the_clean_face's_outermost_heavy_atom_ang": 1.6, "doubt": "Its energy was slow to settle, probably as electrons drifted into a level that the hole pulls down. So every functional's value may include some or all of that transfer, and a measured line may be split, or lie higher. ", "binding_energy_eV": {"r²SCAN": 293.97, "HSE06": 294.18, "PBEsol": 293.84}, "shifts": [{"from": "free butanal's C bonded to H, O and C", "eV": {"r²SCAN": 0.31, "HSE06": 0.39, "PBEsol": 0.25}, "initial-state_part_in_r²SCAN_eV": 1.27, "final-state_part_in_r²SCAN_eV": -0.96}], "in_r²SCAN": {"bader_charge_without_and_with_the_hole_e": [0.97, -0.03], "species'_gain_of_bader_electrons_with_the_hole": 0.14, "correction_for_the_hole's_images_already_included_eV": 2.21}}, {"line": "C 1s", "atom": "C3", "which_is": "C in butanal (which has no bond to the surface), bonded to 2 H and 2 C", "atoms_like_it_with_itself": 1, "bond_lengths_ang": {"H": [1.09, 1.09], "C": [1.52, 1.52]}, "height_over_the_clean_face's_outermost_heavy_atom_ang": 1.5, "binding_energy_eV": {"r²SCAN": 290.77, "HSE06": 290.79, "PBEsol": 290.77}, "shifts": [{"from": "free butanal's C bonded to 2 H and 2 C (the one at 290.87 eV in r²SCAN, 1.52 and 1.52 Å from its heavy neighbours)", "eV": {"r²SCAN": -0.1, "HSE06": -0.1, "PBEsol": -0.16}, "initial-state_part_in_r²SCAN_eV": 0.65, "final-state_part_in_r²SCAN_eV": -0.75}], "in_r²SCAN": {"bader_charge_without_and_with_the_hole_e": [0.03, -1.08], "species'_gain_of_bader_electrons_with_the_hole": 0.06, "correction_for_the_hole's_images_already_included_eV": 2.23}}, {"line": "C 1s", "atom": "C4", "which_is": "C in butanal (which has no bond to the surface), bonded to 2 H and 2 C", "atoms_like_it_with_itself": 1, "bond_lengths_ang": {"H": [1.1, 1.1], "C": [1.49, 1.52]}, "height_over_the_clean_face's_outermost_heavy_atom_ang": 1.9, "binding_energy_eV": {"r²SCAN": 291.25, "HSE06": 291.29, "PBEsol": 291.25}, "shifts": [{"from": "free butanal's C bonded to 2 H and 2 C (the one at 291.14 eV in r²SCAN, 1.50 and 1.52 Å from its heavy neighbours)", "eV": {"r²SCAN": 0.11, "HSE06": 0.1, "PBEsol": 0.07}, "initial-state_part_in_r²SCAN_eV": 0.79, "final-state_part_in_r²SCAN_eV": -0.68}], "in_r²SCAN": {"bader_charge_without_and_with_the_hole_e": [0.01, -1.11], "species'_gain_of_bader_electrons_with_the_hole": 0.06, "correction_for_the_hole's_images_already_included_eV": 2.25}}, {"line": "C 1s", "atom": "C5", "which_is": "C in butanal (which has no bond to the surface), bonded to 3 H and C", "atoms_like_it_with_itself": 1, "bond_lengths_ang": {"H": [1.09, 1.09, 1.09], "C": [1.52]}, "height_over_the_clean_face's_outermost_heavy_atom_ang": 1.9, "binding_energy_eV": {"r²SCAN": 290.44, "HSE06": 290.45, "PBEsol": 290.42}, "shifts": [{"from": "free butanal's C bonded to 3 H and C", "eV": {"r²SCAN": -0.35, "HSE06": -0.35, "PBEsol": -0.4}, "initial-state_part_in_r²SCAN_eV": 0.36, "final-state_part_in_r²SCAN_eV": -0.71}], "in_r²SCAN": {"bader_charge_without_and_with_the_hole_e": [0.0, -1.1], "species'_gain_of_bader_electrons_with_the_hole": 0.05, "correction_for_the_hole's_images_already_included_eV": 2.26}}], "agreement_of_the_functionals": {"shifts_whose_sign_they_agree_on": 4, "shifts_whose_sign_they_disagree_on": 0, "other_shifts_within_0.1_eV_of_zero_in_one_or_more": 2, "their_mean_span": "0.07 eV, or 20% of the shifts' mean size"}, "clean_face's_top_atoms'_binding_energies_in_r²SCAN_eV": ["O bonded to H and Si, 0.3 Å deep: 538.52", "O bonded to 2 Si, 1.3 Å deep: 538.13", "O bonded to 2 Si, 1.9 Å deep: 538.04", "O bonded to 2 Si, 2.9 Å deep: 537.98"], "structure": {"about": "In Å, with z along the outward normal. The atoms with lines are numbered, and the rest of the species and the slab's nearest atoms follow.", "cell_ang": [[12.857, 0.0, 0.0], [-2.052, 12.692, 0.0], [0.0, 0.0, 22.0]], "atoms": ["O1 0.00 0.00 0.00", "C2 -0.08 -1.14 0.42", "C3 -2.63 -1.15 0.28", "C4 -1.35 -1.88 0.64", "C5 -3.87 -1.92 0.72", "H -4.78 -1.40 0.41", "H -3.90 -2.02 1.81", "H -3.88 -2.92 0.30", "H -2.67 -1.00 -0.80", "H -2.62 -0.16 0.73", "H -1.25 -2.83 0.09", "H -1.33 -2.19 1.69", "H 0.85 -1.68 0.67", "H -1.15 0.93 -0.89", "H 1.44 1.01 -0.77", "O -3.53 -4.91 -1.20", "O -10.61 -1.98 -1.46", "O -1.58 1.42 -1.62", "O -1.99 -3.14 -2.52", "O -0.86 -0.77 -3.00", "O 2.13 1.63 -1.05", "O -3.20 0.18 -3.38", "Si -1.69 0.62 -3.03", "H -9.71 -1.75 -1.18", "O -7.28 -1.70 -1.19", "H -7.05 -2.64 -1.12", "Si -3.24 -4.17 -2.62", "H -3.28 -5.84 -1.14", "H -5.97 -5.09 -1.17", "O -4.57 -3.31 -2.96", "O -5.68 0.02 -2.51", "Si -0.95 -2.32 -3.45"]}, "run_times": ["the ground state of a slab in VASP, in PBEsol and then r²SCAN and then HSE06, with its answer to a field (125 atoms): 1,392 s on 16 vCPUs (AMD EPYC).", "a core hole of a slab in VASP, in PBEsol and then r²SCAN and then HSE06, 5 runs (125 atoms): 571 to 1,087 s each on 16 vCPUs (AMD EPYC, Intel Xeon)."]}